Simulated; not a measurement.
{"formula": "MgPd15Sb4", "space_group": "P4/mmm", "property": "electric field gradients and quadrupole couplings", "method": {"name": "r²SCAN", "program": "our DFT code", "known_error": "In our tests on 74 crystals, 83 quadrupole couplings of various elements lay typically 10% from the measured ones, and within 25% four times in five, though small ones can be far off."}, "notes": ["The gradients are for atoms at rest. Vzz is the tensor's principal value of largest size. A coupling is the size of eQVzz/h, for the isotope's tabulated quadrupole moment Q (Stone, IAEA, INDC(NDS)-0833, 2021). A site's number counts its element's sites in the structure's order.", "Spin–orbit coupling is left out, which can move the gradients at and beside Sb. In our tests it moved some heavy elements' by next to nothing, and Bi's in Bi₂Se₃ by over half."], "caution": "Some of these results are doubtful; see the notes after them.", "structure": {"cell": {"a": 4.015, "c": 19.908}, "sites": [["Mg", "1a", 0, 0, 0], ["Pd", "1c", 0.5, 0.5, 0], ["Pd", "2e", 0, 0.5, 0.5], ["Pd", "2h", 0.5, 0.5, 0.2013], ["Pd", "2h", 0.5, 0.5, 0.4002], ["Pd", "4i", 0, 0.5, 0.0981], ["Pd", "4i", 0, 0.5, 0.2993], ["Sb", "2g", 0, 0, 0.1911], ["Sb", "2g", 0, 0, 0.3975]], "relaxed_in": "r²SCAN", "starting_structure": "a calculated one from the Alexandria database"}, "values": {"sites": {"Mg": {"Vzz_1e21_V_per_m2": 0.32, "asymmetry": 0.0, "isotope": "25Mg", "quadrupole_coupling_size_MHz": 1.55, "highest_NQR_line_MHz": 0.466}, "Pd1": {"Vzz_1e21_V_per_m2": -3.72, "asymmetry": 0.0, "isotope": "105Pd", "quadrupole_coupling_size_MHz": 59.4, "highest_NQR_line_MHz": 17.8}, "Pd2": {"Vzz_1e21_V_per_m2": -8.72, "asymmetry": 0.08, "isotope": "105Pd", "quadrupole_coupling_size_MHz": 139, "highest_NQR_line_MHz": 41.7}, "Pd3": {"Vzz_1e21_V_per_m2": -8.85, "asymmetry": 0.0, "isotope": "105Pd", "quadrupole_coupling_size_MHz": 141, "highest_NQR_line_MHz": 42.4}, "Pd4": {"Vzz_1e21_V_per_m2": -8.65, "asymmetry": 0.0, "isotope": "105Pd", "quadrupole_coupling_size_MHz": 138, "highest_NQR_line_MHz": 41.4}, "Pd5": {"Vzz_1e21_V_per_m2": -7.28, "asymmetry": 0.27, "isotope": "105Pd", "quadrupole_coupling_size_MHz": 116, "highest_NQR_line_MHz": 34.4}, "Pd6": {"Vzz_1e21_V_per_m2": -8.83, "asymmetry": 0.01, "isotope": "105Pd", "quadrupole_coupling_size_MHz": 141, "highest_NQR_line_MHz": 42.3}, "Sb1": {"Vzz_1e21_V_per_m2": 1.41, "asymmetry": 0.0, "Vzz_axis": "along c", "isotope": "121Sb", "quadrupole_coupling_size_MHz": 18.5, "highest_NQR_line_MHz": 5.55}, "Sb2": {"Vzz_1e21_V_per_m2": 0.88, "asymmetry": 0.0, "Vzz_axis": "along c", "isotope": "121Sb", "quadrupole_coupling_size_MHz": 11.6, "highest_NQR_line_MHz": 3.48}}}, "ground_state": {"method": "r²SCAN", "program": "our DFT code", "energy_above_hull_meV_per_atom": 35, "magnetic_order": "none"}, "notes_on_the_results": {"notes": ["At Sb2, a coarser mesh of k-points changes the gradient by 23%.", "By Löwdin's projections, Sb1's p orbital along the axis of Vzz holds 1.04 electrons, and the two across it 1.05 each on average; Sb2's p orbital along the axis of Vzz holds 1.03 electrons, and the two across it 1.04 each on average. These counts move charge from anions to cations, so they compare only between sites with like neighbours, and to about 0.03 electron. In our tests an imbalance of under 0.2 electron followed the gradient poorly.", "The gradient at Pd1, Pd2, Pd3, Pd4, Pd5 and Pd6 is what is left of large parts that cancel. In our repeats of gradients over 0.3 × 10²¹ V/m² that passed our other checks, our DFT code's and VASP's sizes differed by over a quarter at 3 of 36 sites of Pd and 12 of 55 of Pt.", "At Mg, Pd1, Pd2, Pd3, Pd4, Pd5 and Pd6, a coarser mesh of k-points may change the gradient by up to a quarter, or by 0.04 × 10²¹ V/m² where it is small."]}, "run_times": {"this_property": ["Our DFT code, r²SCAN single point with electric field gradients, 2 runs (20 atoms): 17 s (288 k-points) and 36 s (576 k-points) on 16 vCPUs (Intel Xeon).", "Our DFT code, r²SCAN single point (20 atoms, 676 k-points): 52 s on 16 vCPUs (Intel Xeon).", "Together these used 28 vCPU-minutes."]}}